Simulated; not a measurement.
{"formula": "Mg5Zn2Ga5", "space_group": "C2/m", "property": "optical response and colour of a metal", "method": {"name": "r²SCAN", "program": "dft", "known_error": "In our tests on 21 metals, its reflectance near 633 nm missed the measured one by 4 percentage points in the median, but by 19 to 28 in copper, TiN and AuAl₂, and in an earlier test by 38 in VN."}, "notes": ["The spectrum is that of independent particles, without local fields or spin–orbit coupling. The free electrons' damping isn't calculated, but taken as 0.1 eV. The transitions between bands are smeared by 0.1 eV, and their lifetimes, which would smooth peaks and dips, are left out.", "A reflectance is a flat surface's at normal incidence, and the colour is that of its mirror reflection in daylight. They and ε are means over polarisations. The film is free-standing and has that mean ε, and the sunlight is AM1.5G. The sphere is far smaller than the wavelength, and a value for a range is a mean over photon energy. The dip is the lowest clear local minimum from 390 to 750 nm, and its place is only rough.", "The lowest plasmon is taken as the first energy at which ε₁ rises through zero with an ε₂ under 2, or under 5 if that zero is sharp. The strongest peak of energy loss can lie far higher. Over 8 eV ε₁ often grazes zero, so the plasmon can be many eV wide, and another zero could have counted. Its energy hasn't been tested against measurement."], "structure": {"cell": {"a": 14.252, "b": 4.277, "c": 9.308, "beta": 128.95}, "sites": [["Mg", "2a", 0, 0, 0], ["Mg", "4i", 0.0973, 0, 0.4093], ["Mg", "4i", 0.1839, 0, 0.8321], ["Zn", "4i", 0.3498, 0, 0.7532], ["Ga", "2d", 0, 0.5, 0.5], ["Ga", "4i", 0.2653, 0, 0.327], ["Ga", "4i", 0.4361, 0, 0.1446]], "relaxed_in": "r²SCAN", "starting_structure": "a calculated one from the Alexandria database"}, "values": {"unscreened_plasma_energy_of_free_electrons_eV": 6.65, "least_unscreened_plasma_energy_over_polarisations_eV": 6.46, "polarisation_of_plasmon_and_onset": "none, as they are those of the mean ε", "lowest_plasmon_eV": 13.09, "interband_onset_eV": null, "reflectance_percent": {"450 nm": 78, "550 nm": 78, "633 nm": 74, "650 nm": 74}, "permittivity_at_633_nm": {"ε1": -18, "ε2": 27}, "dip_in_reflectance": {"wavelength_nm": 700, "reflectance_percent": 74}, "interband_ε2": {"0.5 eV": 142, "0.75 eV": 74, "1 eV": 50, "1.25 eV": 34, "1.5 eV": 31, "2 eV": 27, "3 eV": 12, "5 eV": 2.5}, "plasmonic_quality_−ε1/ε2_at_633_nm": 0.66, "colour_CIELAB": {"L*": 90, "a*": -2, "b*": -1, "C*": 2}, "sunlight_absorbed_by_an_opaque_piece_percent": 21, "daylight_through_a_10_nm_film_percent": 12, "width_of_hyperbolic_range_eV": 0.0, "absorption_of_a_small_sphere_in_water_um2_per_um3": {"400 to 700 nm": 7.4, "700 to 1350 nm": 2.7}, "mean_interband_ε2_from_800_to_2500_nm": 59}, "ground_state": {"method": "r²SCAN", "program": "dft", "energy_above_hull_meV_per_atom": 67, "magnetic_order": "none"}, "notes_on_the_results": {"notes": ["The free electrons' plasma energy is 6.65 eV (7.0 at 52° from c, 6.5 at 13° from a and 6.5 along b). With the transitions between bands, the lowest plasmon lies at 13.09 eV, where the mean ε₁ rises through zero and ε₂, with the free electrons' part, is 0.18.", "The mean ε₂ of the transitions between bands is already over 1 at 0.3 eV, the lowest energy that is looked at, so no onset is given. A clear window, in which it stays under 1 just above the plasmon, is looked for only where the plasmon lies under 5 eV.", "At 633 nm, by axis, ε is −30 + 31i at 18° from a, −27 + 17i at 21° from c and 4.3 + 34i along b. Depending on the polarisation, the reflectance runs from 60 to 83%, a contrast of 23 points.", "The absorption of a small sphere of it in water has no strong, clear peak between 0.5 and 5 eV, but rises to 78 μm² per μm³ by 5 eV. The sphere's plasmon needs ε₁ near −3.5 and a small ε₂.", "From 1.68 eV to 2.13 eV, ε₁ is negative for one polarisation and positive for another. But to count as hyperbolic it has to be larger in size than ε₂ in both, and no such range is 0.05 eV wide. Within that stretch it comes nearest at 1.88 eV, where ε is −30 + 18i nearly perpendicular to the ab plane and 4.1 + 31i along b."]}, "run_times": {"this_property": ["r²SCAN single point with independent-particle optics (12 atoms, 288 k-points, 137 bands, k·p interpolation between the k-points): 66 s on 16 vCPUs (AMD EPYC)."]}}